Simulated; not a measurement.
{"formula": "Ba2PtIrO6", "space_group": "C2/m", "property": "Bader charges", "method": {"name": "r²SCAN, with Bader's analysis of the density", "program": "our DFT code", "known_error": "In our tests on over 100 crystals, our DFT code's and VASP's mean charges of an element differed by 0.01 e in the median, and by about 0.3 e at most, in perchlorates, where our DFT code's match a calculation with all the electrons."}, "notes": ["Sites are numbered by element in the order of the structure's list, and are given only where an element's atoms differ by 0.05 e or more.", "A Bader charge is not an oxidation state: in a salt it's usually smaller, and in an alloy it also counts how the atoms share the space.", "Our own script averages the atoms' charges, and gives any maximum of the density on a bond between two like atoms of a non-metal or metalloid to those atoms.", "Electrons between the atoms, as in an electride, count as an atom's unless the density has a maximum there.", "The values leave out spin–orbit coupling.", "The remaining notes are on the crystal's structure and ground state.", "Without a U, r²SCAN can turn an insulating oxide or halide with moments into a metal.", "The magnetic orders were compared without spin–orbit coupling, which is strong on Ir, and can change which is lowest.", "r²SCAN can give a metal moments that are too large, or that the real one lacks, and can choose the wrong order."], "caution": "The crystal's structure or ground state is in some doubt; see the notes after the results.", "structure": {"cell": {"a": 11.149, "b": 5.463, "c": 5.124, "beta": 108.11}, "sites": [["Ba", "4i", 0.2276, 0, 0.7156], ["Pt", "2a", 0, 0, 0], ["Ir", "2d", 0, 0.5, 0.5], ["O", "4i", 0.3319, 0, 0.2537], ["O", "8j", 0.063, 0.2486, 0.2957]], "relaxed_in": "r²SCAN", "starting_structure": "a calculated one from the Alexandria database"}, "values": {"mean_charges_e": {"Ba": 1.59, "Pt": 0.97, "Ir": 2.14, "O": -1.05}, "charges_of_unlike_sites_e": {"O1": -1.09, "O2": -1.03}, "mean_basin_volumes_Å3": {"Ba": 22.0, "Pt": 18.6, "Ir": 11.2, "O": 12.4}}, "ground_state": {"method": "r²SCAN", "program": "our DFT code", "energy_above_hull_meV_per_atom": 53, "magnetic_order": "ferromagnetic"}, "notes_on_the_results": {"notes": ["The remaining notes are on the crystal's structure and ground state.", "The crystal's relaxation began in space group I4/m with 10 atoms in the primitive cell, and didn't keep that symmetry.", "Spin–orbit coupling takes the ground state's density of states at the Fermi level from 0.09 to 0.18 per eV per atom."]}, "run_times": {"this_property": ["Our DFT code, r²SCAN single point with Bader charges (20 atoms, 320 k-points, spin-polarised): 3.6 min on 16 vCPUs (Intel Xeon)."]}}